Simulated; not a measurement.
{"formula": "C13H21Cl2FN2Pd", "space_group": "P-1", "property": "refractive index and optical absorption", "method": {"name": "r²SCAN+rVV10 by independent particles, moved to HSE06's gap, without excitons, local fields, phonons or spin–orbit coupling", "program": "dft", "known_error": "In our tests on three crystals of molecules or rare-gas atoms the refractive index was 6 to 9% too high, partly because their relaxed cells are denser than the measured ones."}, "notes": ["If this gap lies between the filled and the empty d levels of Pd, excitations within that shell can absorb light far below it.", "The onsets rest on HSE06's gap, which is too narrow in such crystals, and leave out excitons, which lower a real edge and so take back much of that error, or reverse it. In our two tests, that gap lay 0.3 and 0.4 eV above the measured edge of absorption.", "The remaining notes are on the crystal's structure and ground state.", "In a crystal of molecules, the gap in r²SCAN+rVV10 was typically 35 to 45% narrower than by G₀W₀ in our tests."], "values": {"refractive_index_at_long_wavelengths": 1.73, "electronic_permittivity": 2.99, "refractive_index_at_589_nm": 1.76, "refractive_index_at_589_nm_by_polarisation": {"at 45° from b": 1.62, "at 39° from a": 1.82, "at 42° from c": 1.84}, "birefringence_at_long_wavelengths": 0.203, "birefringence_at_589_nm": 0.226, "abbe_number": 30, "onset_of_direct_absorption_at_1_per_μm_eV": 4.6, "onset_above_band_gap_eV": 0.04, "onset_of_direct_absorption_at_10_per_μm_eV": 4.81, "direct_absorption_at_589_nm_per_μm": 0, "efficiency_of_an_ideal_solar_cell_0.5_μm_thick_by_direct_absorption_percent": 0.0}, "structure": {"cell": {"a": 8.334, "b": 9.377, "c": 11.414, "alpha": 105.78, "beta": 95.47, "gamma": 115.79}, "sites": [["N", "2i", 0.013, 0.3681, 0.2748], ["N", "2i", 0.4786, 0.0629, 0.2877], ["H", "2i", 0.0127, 0.4145, 0.7048], ["H", "2i", 0.0329, 0.8049, 0.9034], ["H", "2i", 0.0597, 0.1754, 0.5536], ["H", "2i", 0.087, 0.5362, 0.1707], ["H", "2i", 0.0843, 0.1745, 0.2241], ["H", "2i", 0.1238, 0.556, 0.4553], ["H", "2i", 0.1761, 0.387, 0.436], ["H", "2i", 0.1997, 0.0758, 0.5842], ["H", "2i", 0.2036, 0.3453, 0.1706], ["H", "2i", 0.1942, 0.4705, 0.9882], ["H", "2i", 0.2342, -0.0037, 0.1572], ["H", "2i", 0.289, 0.5459, 0.3704], ["H", "2i", 0.2649, 0.1298, 0.9672], ["H", "2i", 0.2877, 0.1095, 0.3794], ["H", "2i", 0.2916, 0.8513, 0.3282], ["H", "2i", 0.3671, 0.9018, 0.0987], ["H", "2i", 0.4551, 0.8215, 0.2471], ["H", "2i", 0.462, 0.2879, 0.3547], ["H", "2i", 0.4725, 0.052, 0.5912], ["H", "2i", 0.4743, 0.363, 0.9065], ["H", "2i", 0.4818, 0.7849, 0.5279], ["Pd", "2i", 0.2398, 0.7944, 0.6985], ["C", "2i", 0.0224, 0.5186, 0.783], ["C", "2i", 0.0709, 0.2642, 0.1857], ["C", "2i", 0.1596, 0.4706, 0.3917], ["C", "2i", 0.1656, 0.1769, 0.6192], ["C", "2i", 0.2127, 0.6156, 0.8672], ["C", "2i", 0.2828, 0.5761, 0.9622], ["C", "2i", 0.3325, 0.7493, 0.8347], ["C", "2i", 0.375, 0.0197, 0.1566], ["C", "2i", 0.4101, 0.1995, 0.0146], ["C", "2i", 0.4332, 0.1761, 0.3792], ["C", "2i", 0.4338, 0.91, 0.3194], ["C", "2i", 0.4706, 0.6692, 0.0209], ["C", "2i", 0.4796, 0.1585, 0.1088], ["Cl", "2i", 0.0775, 0.1482, 0.7527], ["Cl", "2i", 0.3668, 0.3772, 0.662], ["F", "2i", 0.1474, 0.8337, 0.5385]], "relaxed_in": "r²SCAN+rVV10", "starting_structure": "a measured one from the Crystallography Open Database"}, "ground_state": {"method": "r²SCAN+rVV10", "program": "dft", "energy_above_hull_meV_per_atom": 225, "magnetic_order": "none"}, "notes_on_the_results": {"notes": ["Every transition is moved up by 1.09 eV, which makes the least direct gap 4.60 eV, as in HSE06. The band gap in HSE06 is 4.56 eV, and without phonons nothing is absorbed between the two.", "The transition across r²SCAN+rVV10's least direct gap, at Γ, is weak: its Kane energy 2|p|²/m is 0.25 eV, as a mean over polarisations. The first transition at that point whose mean Kane energy is 1 eV or more lies 0.64 eV higher.", "Some polarisation reaches 1 per μm at 4.60 eV, and at 4.77 eV all of them do, a spread of 0.17 eV. The first polarisation lies at 44° from a and the last at 50° from a, 89° apart.", "Up to 12 eV, the mean ε₂, smoothed by 0.1 eV, has peaks of 2.2 at 5.3 eV, 3.1 at 6.6 eV and 2.5 at 11.4 eV."]}, "run_times": {"this_property": ["HSE06 single point with band energies (80 atoms, 8 k-points, bands at 5 k-points): 38 s on 32 vCPUs (Intel Xeon).", "r²SCAN+rVV10 single point with independent-particle optics (80 atoms, 36 k-points, 318 bands, k·p interpolation between the k-points): 74 s on 16 vCPUs (AMD EPYC).", "r²SCAN+rVV10 single point with independent-particle optics (80 atoms, 36 k-points, 1 k-point for the optics, 128 empty bands): 44 s on 16 vCPUs (AMD EPYC).", "Together these used 52 vCPU-minutes."]}}